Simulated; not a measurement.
{"formula": "Nb3Sn", "space_group": "Pm-3n", "property": "electric field gradients and quadrupole couplings", "method": {"name": "r²SCAN", "program": "dft", "known_error": "In our tests on 74 crystals, none a known magnet or with a U, 83 quadrupole couplings lay typically 10% from the measured ones, but small ones can be far off, and in four salts with nearly degenerate d orbitals Fe's Mössbauer splittings were mostly 1.6 to 3 times too large."}, "notes": ["The gradients are for atoms at rest. Vzz is the tensor's principal value of largest size. A coupling is the size of eQVzz/h, for the isotope's tabulated quadrupole moment Q (Stone, IAEA, INDC(NDS)-0833, 2021).", "Spin–orbit coupling is left out, which can move the gradients at and beside Sn. In our tests it moved some heavy elements' by next to nothing, and Bi's in Bi₂Se₃ by over half.", "The gradients are those of the magnetic state, whose order, uneven filling of the orbitals or slight distortion can give a site a gradient or an asymmetry that the structure's symmetry forbids. Where it makes a site's atoms differ, the largest is given. An NQR line leaves out the hyperfine field of that order, which would split it."], "caution": "The crystal's structure or ground state is in some doubt; see the notes after the results.", "values": {"sites": {"Nb": {"Vzz_1e21_V_per_m2": 5.41, "asymmetry": 0.0, "Vzz_axis": "along ⟨100⟩ (towards a neighbouring Nb)", "isotope": "93Nb", "quadrupole_coupling_size_MHz": 41.8, "highest_NQR_line_MHz": 6.97}, "Sn": {"Vzz_1e21_V_per_m2": 0.0}}}, "structure": {"cell": {"a": 5.304}, "sites": [["Nb", "6c", 0.25, 0, 0.5], ["Sn", "2a", 0, 0, 0]], "relaxed_in": "r²SCAN", "starting_structure": "a measured one from the Crystallography Open Database"}, "ground_state": {"method": "r²SCAN", "program": "dft", "energy_above_hull_meV_per_atom": 0, "magnetic_order": "ferromagnetic", "kind_of_order_is_decided_in_this_method": false}, "notes_on_the_results": {"notes": ["By Löwdin's projections, Nb's d orbitals hold 4.38 electrons, and dxy + dx²−y² − (dxz + dyz)/2 − dz² is −0.05, with z along the axis of Vzz. These counts move charge from anions to cations, so they compare only between sites with like neighbours, and to about 0.03 electron. A positive imbalance makes Vzz more positive, but uneven p orbitals, which aren't counted, often outweigh it.", "The remaining notes are on the crystal's structure and ground state.", "The magnetic order is undecided, since the lowest states are too close to rank with confidence. DFT often gives a metal weak moments that the real one lacks, so this one's may not be real."]}, "run_times": {"this_property": ["r²SCAN single point with electric field gradients (8 atoms, 2,916 k-points, spin-polarised): 31 s on 16 vCPUs (Intel Xeon).", "r²SCAN single point with electric field gradients (8 atoms, 1,372 k-points, spin-polarised): 28 s on 4 vCPUs (AMD EPYC).", "r²SCAN single point (8 atoms, 686 k-points, spin-polarised): 30 s on 4 vCPUs (AMD EPYC).", "Together these used 12 vCPU-minutes."]}}